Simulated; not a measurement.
{"formula": "TaMoO4", "space_group": "I4_1md", "property": "surface energy and band edges", "of": {"face": "(1 0 0)", "termination": "O, with TaMoO2 at 1.45 Å beneath it as cut"}, "method": {"name": "r²SCAN+U (U = 2.7 eV on Mo) on a slab", "program": "dft", "known_error": "Magnets with a gap are untested, and on ten faces of other crystals ionisation energies were on average 0.8 eV too low in r²SCAN and 0.4 eV off in HSE06, and up to 1.7 and 1.1 too low. No slab in those tests had a U."}, "notes": ["Those differ slightly, which adds to the error of any difference between the runs, and can by itself fail a check.", "The slab was started in the crystal's magnetic order, and no other was tried at the face.", "The moments are sizes, for each element's outermost atoms, however deep those lie. Each is within a sphere whose radius is about 0.4 of its atom's shortest bond, so a change in that bond at the face changes the value by that alone.", "The cut breaks 4.9 Mo–O (1.96 Å) and 4.9 Ta–O (2.02 Å) bonds per nm², for the two new faces together.", "The slab is bare and stoichiometric. A learned potential (PET-OMat) chose its cut and starting positions, from which r²SCAN+U relaxed it, with its middle held. A reconstruction may have been missed.", "The values leave out spin–orbit coupling.", "The remaining notes are on the crystal's structure and ground state.", "The gap in r²SCAN+U may be too narrow, but a U on Mo or W can also open a gap in a crystal that is really a metal.", "r²SCAN+U can choose the wrong magnetic order, or give one to a crystal that really has none.", "A U can give moments to a compound with one d electron that really has none, as it does the metal SrVO₃, and VO₂, whose ions really pair."], "caution": "Some of these results are doubtful; see the notes after them.", "values": {"surface_energy_J_per_m2": 0.33, "ionisation_energy_eV": 5.29, "electron_affinity_eV": 4.67, "gap_at_face_eV": 0.62, "tensile_surface_stress_averaged_over_directions_N_per_m": -3.5, "outer_atoms_move_out_from_slab_middle_A": {"O": -0.09}, "moment_within_spheres_of_topmost_atoms_μB": {"Mo": 1.6}, "their_moment_within_spheres_in_the_crystal_μB": {"Mo": 0.56}}, "structure": {"cell": {"a": 6.888, "c": 5.902}, "sites": [["Ta", "4a", 0, 0, 0], ["Mo", "4a", 0, 0, 0.4732], ["O", "8b", 0, 0.2853, 0.47], ["O", "8b", 0, 0.2933, 0.9969]], "relaxed_in": "r²SCAN+U (U = 2.7 eV on Mo)", "starting_structure": "a guess, made by putting other elements into another crystal's structure, and relaxing or resizing it with learned potentials", "slab": {"atoms": 72, "thickness_A": 20.7, "surface_cell": {"a": 5.9, "b": 6.89, "gamma": 90.0}}}, "ground_state": {"method": "r²SCAN+U", "program": "dft", "energy_above_hull_meV_per_atom": 205, "magnetic_order": "ferromagnetic"}, "notes_on_the_results": {"notes": ["The surface energy isn't converged with thickness, or else the two slabs' spins or orbitals are in different states: a thinner slab gives 0.26 J/m².", "A calculation of the band edges in HSE06 failed, since the slab's spins changed in one of its runs.", "The surface stress isn't converged with thickness: a thinner slab gives -2.5 N/m.", "In the slab's middle, the orbitals that have a U started from the crystal's own filling. Near its faces they went on from a thinner slab's, which had started from that too. The free atoms were slightly shaken. Some or all of the outer Mo ions ended in another filling than the crystal's. The outer ions' other fillings weren't searched, and one may lie lower.", "The remaining notes are on the crystal's structure and ground state.", "The crystal lies 205 meV per atom above another structure of this formula, one from our own calculations in space group P-42_1m.", "The gap depends on the magnetic order: on the k-points of the final runs in r²SCAN+U, an order with opposed spins at +5.3 meV per Mo has a gap about 0.4 eV wider than the given order's."]}, "run_times": {"this_property": ["The learned potential PET-OMat, first guess at the structure, which DFT may not use (12 atoms): 12 s on 4 vCPUs (AMD EPYC).", "The learned potential PET-OMat, screening and relaxations of candidate slabs, 3 runs (at most 96 atoms): from 57 s (1 face) to 5.1 min (13 faces) on 16 vCPUs, summing to 8.6 min.", "r²SCAN+U relaxation in a fixed cell (48 atoms, 16 k-points, spin-polarised, cell with vacuum, 7 steps): 28 min on 16 vCPUs (AMD EPYC).", "r²SCAN+U relaxation in a fixed cell (36 atoms, 16 k-points, spin-polarised, cell with vacuum, 9 steps): 27 min on 32 vCPUs (AMD EPYC).", "r²SCAN+U single point, 3 runs (12 atoms, spin-polarised): from 19 s (250 k-points) to 75 s (260 k-points) on 4 vCPUs (AMD EPYC), summing to 2.2 min.", "r²SCAN+U single point, 5 runs (spin-polarised, cell with vacuum): from 48 s (48 atoms, 9 k-points) to 14 min (72 atoms, 20 k-points) on 16 vCPUs (AMD EPYC), summing to 23 min.", "r²SCAN+U relaxation in a fixed cell, 3 runs (spin-polarised): from 38 s (12 atoms, 175 k-points, 6 steps) to 7.4 min (72 atoms, 16 k-points, cell with vacuum, 7 steps) on 16 vCPUs (AMD EPYC), summing to 8.9 min.", "r²SCAN+U single point with band energies (72 atoms, 25 k-points, bands at 29 k-points, spin-polarised, cell with vacuum): 9.5 min on 16 vCPUs (AMD EPYC).", "r²SCAN+U single point with band energies, 2 runs (12 atoms, bands at 1 k-point, spin-polarised): 9 s (45 k-points) and 12 s (5×5×5 k-mesh) on 4 vCPUs (AMD EPYC).", "HSE06 single point with band energies (12 atoms, 45 k-points, bands at 4 k-points, spin-polarised): 44 s on 16 vCPUs (AMD EPYC).", "PBEsol+U single point, 2 runs (12 atoms, 3×3×3 k-mesh, spin-polarised): 6 to 7 s each on 4 vCPUs (AMD EPYC).", "PBEsol+U search for the lowest filling of the orbitals (12 atoms, 3×3×3 k-mesh, spin-polarised, light settings): 56 s on 4 vCPUs (AMD EPYC).", "HSE06 single point with band energies (12 atoms, 45 k-points, bands at 4 k-points, spin-polarised): 5.7 min on 16 vCPUs (AMD EPYC).", "HSE06 single point (48 atoms, 9 k-points, spin-polarised, cell with vacuum): 1.8 h on 16 vCPUs (AMD EPYC).", "r²SCAN+U relaxation in a fixed cell, with its SCF unconverged (36 atoms, 16 k-points, spin-polarised, cell with vacuum): 8.0 min on 16 vCPUs (AMD EPYC).", "r²SCAN+U single point, with its SCF unconverged, 2 runs (72 atoms, 60 k-points, spin-polarised, cell with vacuum): 74 min to 2.5 h each on 32 vCPUs (AMD EPYC).", "r²SCAN+U single point, out of memory (72 atoms, 60 k-points, spin-polarised, cell with vacuum): 11 s on 32 vCPUs (AMD EPYC).", "Together these used 187 vCPU-hours.", "These runs were for 3 cuts of its faces together."]}}